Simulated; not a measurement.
{"formula": "LaAg", "space_group": "Pm-3m", "property": "the formation energy and the cohesive energy", "method": {"name": "the RPA on formation and cohesion, starting from the crystal as relaxed in r²SCAN", "program": "VASP 6.6.1", "as_run": ["VASP calculated the energy by the RPA, with exact exchange, on r²SCAN's orbitals, for the structure that r²SCAN relaxed, and moved no atom."], "by_quantity": ["formation energy: RPA"], "in_general": "Exact exchange plus correlation in the random-phase approximation (RPA), on r²SCAN's orbitals, for the relaxed crystal, its elements and most free atoms, without vibrations. It takes metals and magnets. In our tests it missed 41 measured formation enthalpies by 0.05 eV per atom on average, and r²SCAN by 0.07. Twelve light insulators' cohesive energies were 0.1 to 0.4 eV per atom below the measurements in Goldzak et al. (2022). VASP gives the exchange and correlation energies. In a second check, our DFT code repeats them for the crystal and most elements, but no free atom. Our own scripts combine and extrapolate runs with several cutoffs, k-meshes, boxes and frozen cores.", "caveats": ["The error is judged from the changes with the k-mesh and from tests against a second program. It leaves out the RPA's own error.", "The RPA's orbitals, r²SCAN's and not PBEsol's, were chosen here partly because they matched measured energies and volumes slightly better, in tests that may have included this crystal."]}, "notes": ["VASP calculated the energy by the RPA, with exact exchange, on r²SCAN's orbitals, for the structure that r²SCAN relaxed, and moved no atom.", "The error is judged from the changes with the k-mesh and from tests against a second program. It leaves out the RPA's own error. Between two forms of one formula the elements cancel, which usually leaves an error of 0.01 to 0.025 eV per atom. The calculations went as far as 216 k-points for LaAg."], "structure": {"cell": {"a": 3.816}, "sites": [["La", "1a", 0, 0, 0], ["Ag", "1b", 0.5, 0.5, 0.5]], "relaxed_in": "r²SCAN", "starting_structure": "a calculated one from the Materials Project"}, "values": {"formation_energy_by_the_RPA_in_eV_per_atom": -0.18, "cohesive_energy_by_the_RPA_in_eV_per_atom": null}, "notes_on_the_results": {"notes": ["Formation energy by the RPA: −0.18 ± 0.04 eV per atom, from double hcp La (space group P6_3/mmc) and fcc Ag (space group Fm-3m), whose energies were found beforehand. Solid La and Ag are as r²SCAN+rVV10 relaxed them.", "r²SCAN itself gives a formation energy of −0.260 eV per atom.", "There is no cohesive energy by the RPA, since this set-up has no energy for a free atom of La. r²SCAN itself gives a cohesive energy of 3.66 eV per atom."], "on_the_method": {"uncertainty_of_the_calculation": {"formation energy": "0.04 eV per atom"}}}, "run_times": {"this_calculation": ["Choice of k-meshes: 1 s on 4 vCPUs (Intel Xeon).", "VASP, r²SCAN ground state (2 atoms, 18×18×18 k-mesh): 75 s on 16 vCPUs (AMD EPYC).", "VASP, RPA@r²SCAN total energy with its ground state (2 atoms, 4×4×4 k-mesh, 460 eV cutoff, all bands, 307 eV response cutoff): 14 min on 32 vCPUs (AMD EPYC).", "VASP, RPA@r²SCAN total energy at reduced cutoffs with its ground state, 3 runs (2 atoms, 380 eV cutoff, bands to 152 eV, 104 eV response cutoff): from 78 s (4×4×4 k-mesh) to 3.5 min (6×6×6 k-mesh) on 16 vCPUs (Intel Xeon), summing to 6.1 min.", "Together these used 9.5 vCPU-hours."]}}